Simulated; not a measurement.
{"formula": "Hf2Zr8MnSb5", "space_group": "I422", "property": "orbital make-up of the electronic states", "method": {"name": "r²SCAN, with Löwdin's projections of the states", "program": "our DFT code", "known_error": "In our tests on 61 crystals, our DFT code and VASP agreed within 0.05 eV on a centre and 1 point on a share nine times in ten, but another choice of orbitals often changes a share by 10 to 60% of itself, and typically moves a centre by 0.1 eV, or by 0.3 for an early metal's d and 0.7 for a metal's p."}, "notes": ["Our DFT code projects the states on free atoms' orbitals, made orthogonal by Löwdin's method, and our own script averages over energy, so counts and shares are approximate.", "A shell's centre is the mean energy of the middle 80% of its filled states, over all its element's atoms, and its marks are the means around their 10% and 90% points. Its count includes its share of the bonds, so a formally empty shell has one too.", "Energies are from the Fermi level, and states are counted down to −12 eV, or −17 for Hf 5d, Zr 4d, Sb 5s and Sb 5p. A shell may have gaps between its marks, so its centre is a mean and needn't be a level. Weight in a distant band can pull a mark far out, and the centre too.", "Densities of states are of both spins, and are converged to about 5%, except beside narrow peaks and in dips. Those at the Fermi level are averaged over about 0.1 eV, so beside a steep edge they take in its tail.", "The rest of the states lies in shells that aren't named, such as most elements' outer s, or in no orbital, as between the atoms. Most metals' empty p shells aren't projected on, so their neighbours' counts and shares take in part of that weight.", "These states are calculated without spin–orbit coupling, which would split Hf 5d and Sb 5p.", "The remaining notes are on the crystal's structure and ground state.", "r²SCAN can give a metal moments that are too large, or that the real one lacks, and can choose the wrong order."], "structure": {"cell": {"a": 11.154, "c": 5.579}, "sites": [["Hf", "4c", 0, 0.5, 0], ["Zr", "16k", 0.0777, 0.2186, 0.2429], ["Mn", "2a", 0, 0, 0], ["Sb", "2b", 0, 0, 0.5], ["Sb", "8j", 0.162, 0.662, 0.25]], "relaxed_in": "r²SCAN", "starting_structure": "a calculated one, made by putting other elements into a structure from the Materials Project or the Crystallography Open Database and relaxing it with the learned potential PET-OMat"}, "values": {"filled_shells": {"Hf 5d": {"electrons_per_atom": 3.2, "centre_eV": -1.95, "lower_mark_eV": -5.8, "upper_mark_eV": -0.4}, "Zr 4d": {"electrons_per_atom": 3.2, "centre_eV": -1.74, "lower_mark_eV": -5.2, "upper_mark_eV": -0.4}, "Mn 3d": {"electrons_per_atom": 5.5, "centre_eV": -2.86, "lower_mark_eV": -3.9, "upper_mark_eV": -0.9}, "Sb 5s": {"electrons_per_atom": 1.4, "centre_eV": -10.41, "lower_mark_eV": -11.0, "upper_mark_eV": -8.5}, "Sb 5p": {"electrons_per_atom": 3.6, "centre_eV": -3.82, "lower_mark_eV": -5.4, "upper_mark_eV": -2.2}}, "states_at_the_fermi_level_per_eV_per_atom": 0.68, "mean_states_per_eV_per_atom_in_ranges_from_the_fermi_level": {"−1.5 to 0 eV": 0.94, "−0.3 to 0 eV": 0.63, "0 to 0.3 eV": 0.68, "0 to 1.5 eV": 0.68}, "shares_at_the_fermi_level_percent": {"Zr 4d": 61, "Hf 5d": 17, "Mn 3d": 7, "Sb 5p": 5, "Sb 5s": 1, "the rest": 9}, "states_at_the_fermi_level_per_eV_per_atom_of_its_element": {"Hf 5d": 0.92, "Zr 4d": 0.83, "Mn 3d": 0.74, "Sb 5s": 0.013, "Sb 5p": 0.1}}, "ground_state": {"method": "r²SCAN", "program": "our DFT code", "energy_above_hull_meV_per_atom": 5, "magnetic_order": "antiferromagnetic"}, "notes_on_the_results": {"notes": ["Within 1.5 eV of the Fermi level the density of states, per eV and atom and averaged over about 0.1 eV, is highest (1.33) at −0.95 eV. It stays above half of that from −1.28 to −0.23 eV. Within 1.5 eV of the Fermi level it is lowest (0.53) at +1.00 eV."]}, "run_times": {"this_property": ["Our DFT code, r²SCAN single point with density of states (32 atoms, 112 k-points, 432-point k-mesh for the density of states, spin-polarised): 16 min on 16 vCPUs (AMD EPYC)."]}}